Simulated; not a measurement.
{"series": "As on O's site in monoclinic HfO2, at each charge, as a scatterer of heat", "what_changes": "the charge", "about": "These values are gathered from the members' own records, and the series may have further members that aren't given here. A pair of members is compared in the methods that have both. The methods disagree on it if two put it in opposite orders, each by more than any stated margin, and it's otherwise too close to tell if one is within that margin. Signs are counted likewise. A percentage is null where the mean size is within the margin. Agreement between methods doesn't show that they're right.", "quantities": [{"quantity": "the thermal resistivity that 1e20 defects per cm³ add at 300 K, in m K/kW", "methods_and_checks": ["Each value is from VASP's force constants in that method, our T-matrix for one defect, and phono3py's Boltzmann equation, with our own sum over the three lowest branches. HSE06 and PBEsol take part of their force constants from r²SCAN, so the three aren't independent. Scattering by free carriers is left out, and for dopants that give them the measured added resistivity is typically four times r²SCAN's. For other impurities r²SCAN's is typically off by a factor of 1.6, either way. Both missed our pass mark of 1.5. Defects nearly always lower the conductivity, so the tally of signs says little here."], "members": [{"member": "a charge of +5", "note": "It's at 4e (0.4295, 0.1655, 0.6568). In r²SCAN the guest has moved 1.9 Å off the site of the O that it replaces, so it isn't a plain substitution, and is more like an interstitial beside a vacancy.", "r²SCAN": 44.0, "HSE06": 43.0, "PBEsol": 44.5}, {"member": "a charge of +1", "note": "It's at 4e (0.4295, 0.1655, 0.6568). In r²SCAN the guest has moved 1.3 Å off the site of the O that it replaces, so it isn't a plain substitution, and is more like an interstitial beside a vacancy.", "r²SCAN": 30.1, "HSE06": 30.0, "PBEsol": 33.9}, {"member": "a charge of −1", "note": "It's at 4e (0.4295, 0.1655, 0.6568). In r²SCAN the guest has moved 0.9 Å off the site of the O that it replaces, so it isn't a plain substitution.", "r²SCAN": 28.8, "HSE06": 29.1, "PBEsol": 27.6}], "agreement": {"all methods": {"on_each_member's_sign": {"agree": 3, "disagree": 0}, "on_each_pair's_order": {"agree": 3, "disagree": 0}}, "HSE06 against r²SCAN": {"on_each_member's_sign": {"agree": 3, "disagree": 0}, "on_each_pair's_order": {"agree": 3, "disagree": 0}, "mean_difference": -0.267, "mean_absolute_difference_as_percent_of_the_mean_size": 1.4, "mean_absolute_difference_in_changes_between_members_as_percent_of_their_mean_size": 8.6}, "PBEsol against r²SCAN": {"on_each_member's_sign": {"agree": 3, "disagree": 0}, "on_each_pair's_order": {"agree": 3, "disagree": 0}, "mean_difference": 1.03, "mean_absolute_difference_as_percent_of_the_mean_size": 5.3, "mean_absolute_difference_in_changes_between_members_as_percent_of_their_mean_size": 32.9}}}, {"quantity": "the fall in the conductivity, as a mean over directions, at 300 K with 1e20 defects per cm³, in per cent", "methods_and_checks": ["Each value is from VASP's force constants in that method, our T-matrix for one defect, and phono3py's Boltzmann equation, with our own sum over the three lowest branches. HSE06 and PBEsol take part of their force constants from r²SCAN, so the three aren't independent. Scattering by free carriers is left out, and for dopants that give them the measured added resistivity is typically four times r²SCAN's. For other impurities r²SCAN's is typically off by a factor of 1.6, either way. Both missed our pass mark of 1.5. Defects nearly always lower the conductivity, so the tally of signs says little here."], "members": [{"member": "a charge of +5", "note": "It's at 4e (0.4295, 0.1655, 0.6568). In r²SCAN the guest has moved 1.9 Å off the site of the O that it replaces, so it isn't a plain substitution, and is more like an interstitial beside a vacancy.", "r²SCAN": 36.5, "HSE06": 35.9, "PBEsol": 37.0}, {"member": "a charge of +1", "note": "It's at 4e (0.4295, 0.1655, 0.6568). In r²SCAN the guest has moved 1.3 Å off the site of the O that it replaces, so it isn't a plain substitution, and is more like an interstitial beside a vacancy.", "r²SCAN": 28.3, "HSE06": 28.1, "PBEsol": 30.9}, {"member": "a charge of −1", "note": "It's at 4e (0.4295, 0.1655, 0.6568). In r²SCAN the guest has moved 0.9 Å off the site of the O that it replaces, so it isn't a plain substitution.", "r²SCAN": 27.3, "HSE06": 27.5, "PBEsol": 26.7}], "agreement": {"margin": 1.0, "all methods": {"on_each_member's_sign": {"agree": 3, "disagree": 0}, "on_each_pair's_order": {"agree": 2, "disagree": 0, "too_close_to_tell": 1}}, "HSE06 against r²SCAN": {"on_each_member's_sign": {"agree": 3, "disagree": 0}, "on_each_pair's_order": {"agree": 2, "disagree": 0, "too_close_to_tell": 1}, "mean_difference": -0.2, "mean_absolute_difference_as_percent_of_the_mean_size": 1.1, "mean_absolute_difference_in_changes_between_members_as_percent_of_their_mean_size": 8.7}, "PBEsol against r²SCAN": {"on_each_member's_sign": {"agree": 3, "disagree": 0}, "on_each_pair's_order": {"agree": 2, "disagree": 0, "too_close_to_tell": 1}, "mean_difference": 0.833, "mean_absolute_difference_as_percent_of_the_mean_size": 4.0, "mean_absolute_difference_in_changes_between_members_as_percent_of_their_mean_size": 34.8}}}, {"quantity": "the guest's mean stiffness against being moved alone, as a change in per cent from that of the atom that it replaces", "methods_and_checks": ["Each value is from VASP's force constants in that method, our T-matrix for one defect, and phono3py's Boltzmann equation, with our own sum over the three lowest branches. HSE06 and PBEsol take part of their force constants from r²SCAN, so the three aren't independent. Scattering by free carriers is left out, and for dopants that give them the measured added resistivity is typically four times r²SCAN's. For other impurities r²SCAN's is typically off by a factor of 1.6, either way. Both missed our pass mark of 1.5."], "members": [{"member": "a charge of +5", "note": "It's at 4e (0.4295, 0.1655, 0.6568). In r²SCAN the guest has moved 1.9 Å off the site of the O that it replaces, so it isn't a plain substitution, and is more like an interstitial beside a vacancy.", "r²SCAN": 66.0, "HSE06": 72.0, "PBEsol": 54.0}, {"member": "a charge of +1", "note": "It's at 4e (0.4295, 0.1655, 0.6568). In r²SCAN the guest has moved 1.3 Å off the site of the O that it replaces, so it isn't a plain substitution, and is more like an interstitial beside a vacancy.", "r²SCAN": 1.0, "HSE06": 4.0, "PBEsol": -3.0}, {"member": "a charge of −1", "note": "It's at 4e (0.4295, 0.1655, 0.6568). In r²SCAN the guest has moved 0.9 Å off the site of the O that it replaces, so it isn't a plain substitution.", "r²SCAN": 17.0, "HSE06": 15.0, "PBEsol": 12.0}], "agreement": {"margin": 2.0, "all methods": {"on_each_member's_sign": {"agree": 2, "disagree": 1}, "on_each_pair's_order": {"agree": 3, "disagree": 0}}, "HSE06 against r²SCAN": {"on_each_member's_sign": {"agree": 2, "disagree": 0, "too_close_to_tell": 1}, "on_each_pair's_order": {"agree": 3, "disagree": 0}, "mean_difference": 2.33, "mean_absolute_difference_as_percent_of_the_mean_size": 13.1, "mean_absolute_difference_in_changes_between_members_as_percent_of_their_mean_size": 12.3}, "PBEsol against r²SCAN": {"on_each_member's_sign": {"agree": 2, "disagree": 0, "too_close_to_tell": 1}, "on_each_pair's_order": {"agree": 3, "disagree": 0}, "mean_difference": -7.0, "mean_absolute_difference_as_percent_of_the_mean_size": 25.0, "mean_absolute_difference_in_changes_between_members_as_percent_of_their_mean_size": 12.3}}}]}